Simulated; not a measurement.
{"formula": "Sr2CrMoO6", "space_group": "C2/m", "property": "band gap and magnetic moments under pressure", "method": {"name": "r²SCAN+U (U = 1 eV on Cr and 2.7 eV on Mo), from cells of slightly less and more volume with the shape and atoms relaxed, at 0 K", "program": "dft", "known_error": "In our tests of r²SCAN on nine mostly stiff crystals without moments, the gap's dE/d ln V was on average 1.0 eV from the measured one and its dE/dP 7 meV per GPa, though a soft crystal's error per GPa can be many times that, and those tests say nothing of a magnet's slopes."}, "notes": ["The remaining notes are on the crystal's structure and ground state.", "The gap in r²SCAN+U may be too narrow, but a U on Mo or W can also open a gap in a crystal that is really a metal.", "r²SCAN+U can choose the wrong magnetic order, or give one to a crystal that really has none.", "With a U, an order of the d orbitals can distort a crystal far more than it really does."], "caution": "Some of these results are doubtful; see the notes after them.", "values": {"gap_slope_with_pressure_meV_per_GPa": -3.7, "gap_slope_with_log_volume_eV": 0.66, "least_direct_gap_slope_with_log_volume_eV": 0.66, "log_moment_slope_with_log_volume": 0.38, "hydrostatic_bulk_modulus_GPa": 178}, "structure": {"cell": {"a": 9.513, "b": 5.594, "c": 5.609, "beta": 126.12}, "sites": [["Sr", "4i", 0.2502, 0, 0.7525], ["Cr", "2a", 0, 0, 0], ["Mo", "2d", 0, 0.5, 0.5], ["O", "4i", 0.2542, 0, 0.289], ["O", "8j", 0.0187, 0.2486, 0.7704]], "relaxed_in": "r²SCAN+U (U = 1 eV on Cr and 2.7 eV on Mo)", "starting_structure": "a calculated one from the Open Quantum Materials Database"}, "ground_state": {"method": "r²SCAN+U", "program": "dft", "energy_above_hull_meV_per_atom": 0, "band_gap_eV": 0.78, "magnetic_order": "antiferromagnetic"}, "notes_on_the_results": {"notes": ["With 2% less and more volume (steps of 0.02 in ln V), and the shape and atoms relaxed, in the same magnetic order, the pressure changes by +3.72 and −3.39 GPa, which is a bulk modulus of 178 GPa. Each 1% of volume changes a by 0.31%, b by 0.36% and c by 0.33%, and the angles too.", "The r²SCAN+U gap changes by −11 meV when squeezed and by +15 meV when stretched, so dE/d ln V is 0.66 eV and dE/dP is −3.7 meV per GPa.", "The gap stays direct, so the least direct gap has nearly the same slope.", "The integral of the spin density's size, which is 0.40 μB per atom, changes by −0.77% when squeezed and by +0.76% when stretched, so d ln m/d ln V is 0.38.", "Its elastic constants didn't settle whether the structure is mechanically stable, and these results are for it with its symmetry kept.", "A slope of under 1 eV in the volume is within the method's error, so even its sign is unsure.", "The remaining notes are on the crystal's structure and ground state.", "The crystal's relaxation began in space group Fm-3m with 10 atoms in the primitive cell, and didn't keep that symmetry."]}, "run_times": {"this_property": ["r²SCAN+U relaxation in a fixed cell, 9 runs (20 atoms, 150 k-points, spin-polarised): from 56 s (3 steps) to 3.7 min (5 steps) on 16 vCPUs, summing to 19 min.", "r²SCAN+U single point with band energies, 3 runs (20 atoms, 150 k-points, spin-polarised): from 27 s (bands at 61 k-points) to 64 s (bands at 60 k-points) on 16 vCPUs, summing to 2.1 min.", "Together these used 5.6 vCPU-hours."]}}